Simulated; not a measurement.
{"formula": "Sc5Ni2Ir", "space_group": "I4/mcm", "property": "Mössbauer parameters", "of": {"nucleus": "193Ir"}, "method": {"name": "r²SCAN", "program": "dft", "known_error": "These runs use's own PAW data, which differ from the ground state's."}, "notes": ["Spin–orbit coupling is left out, which can move the gradients at and beside Ir. In our tests it moved some heavy elements' by next to nothing, and Bi's in Bi₂Se₃ by over half."], "values": {"sites": {"Ir": {"isomer_shift_mm_per_s": 2.56, "quadrupole_splitting_mm_per_s": -2.38, "Vzz_1e21_V_per_m2": -15.4, "asymmetry": 0, "Vzz_axis": "along c"}}}, "structure": {"cell": {"a": 6.526, "c": 13.901}, "sites": [["Sc", "4c", 0, 0, 0], ["Sc", "16l", 0.1773, 0.6773, 0.1472], ["Ni", "8h", 0.3777, 0.8777, 0], ["Ir", "4a", 0, 0, 0.25]], "relaxed_in": "r²SCAN", "starting_structure": "a calculated one from the Alexandria database"}, "ground_state": {"method": "r²SCAN", "program": "dft", "energy_above_hull_meV_per_atom": 17, "magnetic_order": "none"}, "notes_on_the_results": {"notes": ["The parameters are for atoms at rest. Velocities are for the γ ray of 73 keV. The splitting has the sign of eQVzz, for the ground level's tabulated quadrupole moment Q of +751 mb (Stone, IAEA, INDC(NDS)-0833, 2021).", "By Löwdin's projections in the DFT code, Ir's d orbitals hold 8.19 electrons, and dxy + dx²−y² − (dxz + dyz)/2 − dz² is +0.01, with z along the axis of Vzz. These counts move charge from anions to cations, so they compare only between sites with like neighbours, and to about 0.03 electron. A positive imbalance makes Vzz more positive, but uneven p orbitals, which aren't counted, often outweigh it.", "The isomer shift is against Ir metal, from the density at the nucleus by a straight line that is fitted to the measured shifts of 7 sites. So few sites make the known error itself unsure, and five of them are complex ions, which we calculated in salts of our own choice."]}, "run_times": {"this_property": ["r²SCAN single point with electric field gradients (16 atoms, 600 k-points): 85 s on 4 vCPUs (Intel Xeon).", "r²SCAN single point with electric field gradients on a coarser k-mesh as a check (16 atoms, 288 k-points): 94 s on 4 vCPUs (Intel Xeon).", "r²SCAN single point (16 atoms, 288 k-points): 1.7 min on 4 vCPUs (Intel Xeon).", "Together these used 19 vCPU-minutes."]}}